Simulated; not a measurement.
{"property": "core-level binding energies and their shifts (XPS)", "surface": "bare Pd(111)", "species": "Si2Cl6 (hexachlorodisilane), after a reaction on the surface. It is split into Cl3Si (bonded to the surface's Pd), 2 × Cl (bonded to the surface's Pd) and ClSi (bonded to the surface's Pd). Within the adsorbate 1 Si–Si and 2 Si–Cl bonds opened.", "structure_from": "r²SCAN+rVV10 in our DFT code relaxed it, after a search with a learned potential. That search was for the whole adsorbate and met this product on the way, so other products may lie lower, and the barrier to it wasn't calculated. In that functional it lies at -4.71 eV from the clean slab and the free adsorbate.", "series": ["Core levels of the products of the adsorption of Si2Cl6 on the close-packed faces of bare metals, changing the metal"], "slab": "The slab was cut from the bulk crystal, with 4 atomic layers. The lowest 2 are held at the bulk's places. Here its cell has 64 Pd, 2 Si and 6 Cl in all, on 1.05 nm², which makes 0.95 of the added species per nm².", "definition": "A binding energy is the energy that takes one electron out of that atom's core shell, with the other electrons relaxed and the nuclei held, as in the main line of an X-ray photoelectron spectrum (XPS). It counts from the Fermi level. For a shift from a gas, the clean face's work function is added. A shift is this line less the other, so that a positive one is a higher binding energy. Its initial-state part is the change in the depth of the shell's Kohn–Sham level without a hole, and its final-state part is the rest, which is negative where the hole is better screened. Satellites, multiplets and vibrations are left out.", "method": "Plane-wave PAW DFT in VASP 6.6.1, in r²SCAN, RPBE and PBEsol, all on that one structure, with a cutoff of 450 eV, real-space projectors, Gaussian smearing of 0.15 eV, a shifted 3×3 mesh, and the Coulomb kernel cut off across the vacuum. The PAW files are Pd, Si_GW and Cl_GW. Each energy is the difference of two self-consistent total energies, with and without the hole (ΔSCF). The hole is spherical and has no spin, and the rest of the core is frozen. The runs have no spin. The electron goes to the Fermi level. Our own classical correction, for a charge and its mirror image with the calculated dipole, takes out the repulsion of the hole's periodic images. Charges are Bader's, from critic2, and count the hole's own. They're only a rough guide to a shift, since a hole makes its atom's basin swell, and the border between two atoms of one element moves easily. So a species' gain of Bader electrons overstates what the hole draws from the slab, most of all where its atom is bonded to the surface. A bond here is a distance within about 0.4 Å of the sum of two covalent radii.", "scale": "The calculation gives only differences, so each functional is made to match one measured line of each element, which no shift depends on: Si 2p3/2 at 107.1 eV in SiH4 gas (our estimate from the 107.3 eV that Ozaki et al., 2016 give for Si 2p, which we take for the doublet's centre); Cl 2p3/2 at 207.39 eV in HCl gas (as given by Beach, 1985); Pd 3d5/2 at 335.08 eV from the Fermi level in palladium (as given by NIST Technical Note 1289).", "known_errors": "Our lab check was on faces of metals, clean and with atoms or small molecules. r²SCAN missed 19 measured shifts of the substrate's own top atoms by 0.07 eV on average, or 20% of their mean size (RPBE by 0.06 eV and PBEsol by 0.06 eV), and by 0.1 at most, and had the right sign in 15 of the 15 of 0.2 eV or more. It missed 34 binding energies by 0.20 eV on average, or 0.05% (RPBE by 0.26 eV and PBEsol by 0.27 eV), and by 0.7 at most. In a change of those from one species or surface to another it missed by 0.29 eV, or 23% of the changes' mean size. That met our own marks. It had no case like this one, with such a species on this sort of substrate, so these values' errors may be larger. On the molecules by which we chose the PAW files, r²SCAN's shifts differed on average from those of all-electron PySCF, whose whole core relaxes, by 0.18 eV for Si (7%; 6 molecules; 0.11 eV in the final-state part alone), 0.09 eV for Cl (3%; 7 molecules; 0.03 eV in the final-state part alone) and 0.12 eV for Pd (in a shift of only 0.0; 2 molecules; 0.01 eV in the final-state part alone). In tests on Al, Cu or Ru, a line moved by 0.02 eV on average and 0.07 at most with the holes twice as far apart, at the same coverage (6 holes, in PBEsol); by 0.01 eV on average and 0.02 at most with a finer k-mesh (6 holes, in PBEsol); by 0.04 eV on average and 0.14 at most with a cutoff of 600 eV and exact projectors (6 holes, in r²SCAN). At the top of a tall species the holes' distance moved one by 0.11 eV. No thicker slab of a metal was tested. No shift of a surface species from a free molecule was checked against measurements, and such a one also has the error of the face's vacuum level. The lines are for this coverage, and include the field of the species in the other cells. In three PBEsol tests outside metals, a quarter of the coverage moved a line by 0.14 to 0.37 eV, or 14 to 27% of the species' change to the vacuum level. A line also depends on its structure: bonds 0.02 Å shorter moved one molecule's Hf 4f by 0.22 eV.", "substrate": {"about": "Its own lines are of a hole in a supercell of 64 atoms of the bulk crystal, at the slab's calculated lattice. The scales' crystals have lattices of their own, so even a pure metal's line can differ a little from the one that sets its scale.", "binding_energy_eV": {"Pd 3d5/2": {"r²SCAN": 335.09, "RPBE": 335.09, "PBEsol": 335.09}}, "clean_face's_work_function_eV": {"r²SCAN": 5.28, "RPBE": 5.08, "PBEsol": 5.4}, "work_function_with_the_species_in_r²SCAN_eV": 5.59}, "lines": [{"line": "Si 2p3/2", "atom": "Si1", "which_is": "Si in ClSi, bonded to Cl, and to 3 Pd of the surface", "atoms_like_it_with_itself": 1, "bond_lengths_ang": {"Cl": [2.02], "surface Pd": [2.21, 2.22, 2.27]}, "height_over_the_clean_face's_outermost_heavy_atom_ang": 1.6, "binding_energy_eV": {"r²SCAN": 100.0, "RPBE": 100.02, "PBEsol": 100.11}, "shifts": [{"from": "free Si2Cl6's Si bonded to 3 Cl and Si", "eV": {"r²SCAN": -3.9, "RPBE": -3.86, "PBEsol": -3.54}, "initial-state_part_in_r²SCAN_eV": -0.94, "final-state_part_in_r²SCAN_eV": -2.96}], "in_r²SCAN": {"bader_charge_without_and_with_the_hole_e": [1.88, 0.88], "species'_gain_of_bader_electrons_with_the_hole": 1.78, "correction_for_the_hole's_images_already_included_eV": 0.0}}, {"line": "Cl 2p3/2", "atom": "Cl2", "which_is": "Cl, bonded to 3 Pd of the surface", "atoms_like_it_with_itself": 2, "bond_lengths_ang": {"surface Pd": [2.42, 2.42, 2.53]}, "height_over_the_clean_face's_outermost_heavy_atom_ang": 1.9, "binding_energy_eV": {"r²SCAN": 197.87, "RPBE": 197.97, "PBEsol": 198.03}, "shifts": [{"from": "free Si2Cl6's Cl bonded to Si", "eV": {"r²SCAN": -3.31, "RPBE": -3.29, "PBEsol": -2.99}, "initial-state_part_in_r²SCAN_eV": 0.08, "final-state_part_in_r²SCAN_eV": -3.39}], "in_r²SCAN": {"bader_charge_without_and_with_the_hole_e": [-0.39, 0.01], "species'_gain_of_bader_electrons_with_the_hole": 0.7, "correction_for_the_hole's_images_already_included_eV": 0.0}}, {"line": "Si 2p3/2", "atom": "Si3", "which_is": "Si in Cl3Si, bonded to 3 Cl, and to 3 Pd of the surface", "atoms_like_it_with_itself": 1, "bond_lengths_ang": {"Cl": [2.1, 2.11, 2.18], "surface Pd": [2.38, 2.4, 2.47]}, "height_over_the_clean_face's_outermost_heavy_atom_ang": 1.9, "binding_energy_eV": {"r²SCAN": 101.08, "RPBE": 101.05, "PBEsol": 101.07}, "shifts": [{"from": "free Si2Cl6's Si bonded to 3 Cl and Si", "eV": {"r²SCAN": -2.83, "RPBE": -2.82, "PBEsol": -2.58}, "initial-state_part_in_r²SCAN_eV": -0.27, "final-state_part_in_r²SCAN_eV": -2.56}], "in_r²SCAN": {"bader_charge_without_and_with_the_hole_e": [2.21, 1.38], "species'_gain_of_bader_electrons_with_the_hole": 1.22, "correction_for_the_hole's_images_already_included_eV": 0.0}}, {"line": "Cl 2p3/2", "atom": "Cl4", "which_is": "Cl in Cl3Si, bonded to Si, and to Pd of the surface", "atoms_like_it_with_itself": 1, "bond_lengths_ang": {"Si": [2.18], "surface Pd": [2.67]}, "height_over_the_clean_face's_outermost_heavy_atom_ang": 2.6, "binding_energy_eV": {"r²SCAN": 198.19, "RPBE": 198.23, "PBEsol": 198.24}, "shifts": [{"from": "free Si2Cl6's Cl bonded to Si", "eV": {"r²SCAN": -2.99, "RPBE": -3.03, "PBEsol": -2.79}, "initial-state_part_in_r²SCAN_eV": -0.19, "final-state_part_in_r²SCAN_eV": -2.8}], "in_r²SCAN": {"bader_charge_without_and_with_the_hole_e": [-0.64, -0.05], "species'_gain_of_bader_electrons_with_the_hole": 0.68, "correction_for_the_hole's_images_already_included_eV": -0.02}}, {"line": "Cl 2p3/2", "atom": "Cl5", "which_is": "Cl in Cl3Si, bonded to Si", "atoms_like_it_with_itself": 2, "bond_lengths_ang": {"Si": [2.1]}, "height_over_the_clean_face's_outermost_heavy_atom_ang": 3.0, "binding_energy_eV": {"r²SCAN": 198.27, "RPBE": 198.31, "PBEsol": 198.29}, "shifts": [{"from": "free Si2Cl6's Cl bonded to Si", "eV": {"r²SCAN": -2.91, "RPBE": -2.95, "PBEsol": -2.74}, "initial-state_part_in_r²SCAN_eV": -0.5, "final-state_part_in_r²SCAN_eV": -2.41}], "in_r²SCAN": {"bader_charge_without_and_with_the_hole_e": [-0.7, -0.04], "species'_gain_of_bader_electrons_with_the_hole": 0.68, "correction_for_the_hole's_images_already_included_eV": -0.03}}, {"line": "Cl 2p3/2", "atom": "Cl6", "which_is": "Cl in ClSi, bonded to Si", "atoms_like_it_with_itself": 1, "bond_lengths_ang": {"Si": [2.02]}, "height_over_the_clean_face's_outermost_heavy_atom_ang": 3.6, "binding_energy_eV": {"r²SCAN": 199.07, "RPBE": 199.09, "PBEsol": 199.08}, "shifts": [{"from": "free Si2Cl6's Cl bonded to Si", "eV": {"r²SCAN": -2.1, "RPBE": -2.17, "PBEsol": -1.95}, "initial-state_part_in_r²SCAN_eV": 0.22, "final-state_part_in_r²SCAN_eV": -2.32}], "in_r²SCAN": {"bader_charge_without_and_with_the_hole_e": [-0.71, -0.05], "species'_gain_of_bader_electrons_with_the_hole": 0.98, "correction_for_the_hole's_images_already_included_eV": -0.05}}, {"line": "Pd 3d5/2", "atom": "Pd7", "which_is": "surface Pd bonded to 9 Pd, and to Si and Cl of the species", "atoms_like_it_with_itself": 1, "bond_lengths_ang": {"Pd": "2.79 to 2.88", "species Si": [2.27], "species Cl": [2.53]}, "height_over_the_clean_face's_outermost_heavy_atom_ang": 0.2, "binding_energy_eV": {"r²SCAN": 335.77, "RPBE": 335.69, "PBEsol": 335.64}, "shifts": [{"from": "the substrate's own line", "eV": {"r²SCAN": 0.68, "RPBE": 0.6, "PBEsol": 0.56}, "initial-state_part_in_r²SCAN_eV": 0.18, "final-state_part_in_r²SCAN_eV": 0.5}], "in_r²SCAN": {"bader_charge_without_and_with_the_hole_e": [-0.17, 0.1], "correction_for_the_hole's_images_already_included_eV": 0.0}}, {"line": "Pd 3d5/2", "atom": "Pd8", "which_is": "surface Pd bonded to 9 Pd, and to Cl of the species", "atoms_like_it_with_itself": 6, "bond_lengths_ang": {"Pd": "2.68 to 2.87", "species Cl": [2.45]}, "height_over_the_clean_face's_outermost_heavy_atom_ang": 0.0, "binding_energy_eV": {"r²SCAN": 335.0, "RPBE": 334.98, "PBEsol": 334.98}, "shifts": [{"from": "the substrate's own line", "eV": {"r²SCAN": -0.09, "RPBE": -0.11, "PBEsol": -0.1}, "initial-state_part_in_r²SCAN_eV": -0.21, "final-state_part_in_r²SCAN_eV": 0.12}], "in_r²SCAN": {"bader_charge_without_and_with_the_hole_e": [0.08, 0.25], "range_of_the_like_atoms'_initial-state_shifts_from_this_one_eV": [-0.15, 0.07], "correction_for_the_hole's_images_already_included_eV": 0.0}}, {"line": "Pd 3d5/2", "atom": "Pd9", "which_is": "surface Pd bonded to 9 Pd, and to Si of the species", "atoms_like_it_with_itself": 5, "bond_lengths_ang": {"Pd": "2.69 to 2.77", "species Si": [2.38]}, "height_over_the_clean_face's_outermost_heavy_atom_ang": 0.0, "binding_energy_eV": {"r²SCAN": 335.41, "RPBE": 335.37, "PBEsol": 335.34}, "shifts": [{"from": "the substrate's own line", "eV": {"r²SCAN": 0.33, "RPBE": 0.28, "PBEsol": 0.25}, "initial-state_part_in_r²SCAN_eV": -0.11, "final-state_part_in_r²SCAN_eV": 0.44}], "in_r²SCAN": {"bader_charge_without_and_with_the_hole_e": [-0.14, 0.09], "range_of_the_like_atoms'_initial-state_shifts_from_this_one_eV": [-0.1, 0.36], "correction_for_the_hole's_images_already_included_eV": 0.0}}], "agreement_of_the_functionals": {"shifts_whose_sign_they_agree_on": 8, "shifts_whose_sign_they_disagree_on": 0, "other_shifts_within_0.1_eV_of_zero_in_one_or_more": 1, "their_mean_span": "0.20 eV, or 9% of the shifts' mean size"}, "clean_face's_top_atoms'_binding_energies_in_r²SCAN_eV": ["Pd bonded to 9 Pd, 0.0 Å deep: 334.83", "Pd bonded to 12 Pd, 2.2 Å deep: 335.02"], "structure": {"about": "In Å, with z along the outward normal. The atoms with lines are numbered, and the rest of the species and the slab's nearest atoms follow.", "cell_ang": [[11.004, 0.0, 0.0], [-5.502, 9.529, 0.0], [0.0, 0.0, 21.0]], "atoms": ["Si1 0.00 0.00 0.00", "Cl2 -3.19 -1.82 0.31", "Si3 -3.02 4.51 0.30", "Cl4 -3.12 2.45 1.02", "Cl5 -1.40 5.24 1.42", "Cl6 0.01 0.03 2.02", "Pd7 -1.57 -0.88 -1.39", "Pd8 1.11 3.89 -1.54", "Pd9 -4.33 3.88 -1.58", "Cl 2.59 3.12 0.26", "Cl -4.67 5.35 1.31", "Pd 1.25 -0.97 -1.55", "Pd -0.22 1.56 -1.57", "Pd -1.60 3.90 -1.54", "Pd 3.98 3.88 -1.56", "Pd -2.96 -3.33 -1.57", "Pd -4.41 -0.86 -1.54", "Pd 2.55 1.42 -1.51", "Pd -2.94 6.23 -1.47", "Pd -2.98 1.53 -1.48", "Pd -0.18 4.65 -3.80", "Pd -5.68 6.24 -1.54", "Pd -0.23 6.26 -1.56", "Pd -5.73 4.66 -3.81", "Pd -2.95 4.68 -3.82", "Pd -4.33 2.27 -3.82", "Pd -5.72 1.49 -1.58", "Pd 1.18 2.28 -3.82", "Pd 2.54 4.69 -3.80", "Pd -2.94 -0.08 -3.76", "Pd -0.22 -0.11 -3.78", "Pd -1.57 -2.47 -3.79"]}, "run_times": ["the ground state of a slab in VASP, in PBEsol and then RPBE and then r²SCAN (72 atoms): 1,706 s on 16 vCPUs (Intel Xeon).", "a core hole of a slab in VASP, in PBEsol and then RPBE and then r²SCAN, 9 runs (72 atoms): 1,427 to 2,263 s each on 16 vCPUs (AMD EPYC, Intel Xeon)."]}